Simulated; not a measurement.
{"formula": "HfTaCo4", "space_group": "F-43m", "property": "plasma frequency and Fermi velocity", "method": {"name": "r²SCAN", "program": "The DFT code and BoltzTraP2 26.3.1", "known_error": "In our tests on 28 metals, its plasma frequencies missed the measured ones by 13% in the median and were mostly too high, most of all in the magnets Fe and FeSn, at 1.7 and 2.6 times the measured."}, "notes": ["BoltzTraP2 interpolated the bands from 104 irreducible k-points. The sums over the Fermi surface are at 300 K, without spin–orbit coupling. The plasma frequency is Drude's, unscreened. All electrons are taken to have one mean free path λ, which isn't calculated. Correlations that make electrons heavier are left out.", "These are the figures of the magnetic order that is given, and can change much with that order.", "The remaining notes are on the crystal's structure and ground state.", "r²SCAN puts the magnetic metals Cr, Fe and Co too low in energy beside many of their compounds, so one that has been made can seem unstable, most of all where that element is among its competing phases.", "r²SCAN can give a metal moments that are too large, or that the real one lacks, and can choose the wrong order."], "values": {"plasma_frequency_eV": 3.09, "rms_fermi_velocity_1e5_m_per_s": 2.44, "resistivity_times_mean_free_path_1e-16_ohm_m2": 13.5, "spin_polarisation_of_current_percent": 41}, "structure": {"cell": {"a": 6.816}, "sites": [["Hf", "4a", 0, 0, 0], ["Ta", "4c", 0.25, 0.25, 0.25], ["Co", "16e", 0.6248, 0.6248, 0.6248]], "relaxed_in": "r²SCAN", "starting_structure": "a calculated one from the Alexandria database"}, "ground_state": {"method": "r²SCAN", "program": "dft", "energy_above_hull_meV_per_atom": 78, "magnetic_order": "ferromagnetic"}, "notes_on_the_results": {"notes": ["The mean plasma frequency is 2.60 eV for the majority spin and 1.67 eV for the minority spin, which add in squares. In these sums the two spins have 0.59 and 0.22 states per eV and atom, with root-mean-square velocities of 2.40 and 2.54 × 10⁵ m/s. With one relaxation time, the current's spin polarisation is 41%, in favour of the majority spin."]}, "run_times": {"this_property": ["r²SCAN single point with band energies, 2 runs (6 atoms, 10×10×10 k-mesh, spin-polarised): 24 s (bands at 45 k-points) and 29 s (bands at 104 k-points) on 4 vCPUs (AMD EPYC).", "r²SCAN single point with band energies (6 atoms, 10×10×10 k-mesh, bands at 320 k-points, spin-polarised): 37 s on 16 vCPUs (AMD EPYC).", "BoltzTraP2, band interpolation and Boltzmann transport, 2 runs (6 atoms, 12 bands): 8 s (45 irreducible k-points) and 8 s (104 irreducible k-points) on 4 vCPUs (AMD EPYC).", "Together these used 14 vCPU-minutes."]}}